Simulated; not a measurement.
{"formula": "MgZn7O8", "space_group": "P3m1", "property": "point defect", "of": {"defect": "Zn on Mg's site"}, "method": {"name": "r²SCAN supercell at one k-point, searched from several starting structures in PBEsol, corrected for its size, and set against HSE06's band edges", "program": "VASP 6.6.1, with our DFT code for the band edges and the permittivity, and pydefect 0.10.1 for the correction", "known_error": "This sort of defect wasn't checked systematically, but donors' levels deeper than 0.1 eV were 0.4 eV from measured ones on average, and anion vacancies' 0.6 eV; formation energies were 0.5 eV off for Schottky and Frenkel pairs, nearly all in halides, and a like calculation of neutral oxygen vacancies was 0.8 eV off."}, "notes": ["Charges from +2 to −2 were calculated, in a supercell of 96 atoms whose images lie 10.4 Å apart. There, at one mean-value k-point, away from Γ, VASP relaxed 14 defect structures with PBEsol, and then, with r²SCAN, the best at each charge that the defect held. A relaxation stops, often at its first step in the second functional, once it is predicted to gain under 4 meV more in the first or 8 meV in the second, and that gain is counted. One that runs out of steps may have up to 50 meV left. The size correction (after Kumagai and Oba) uses a static permittivity of 8.2 to 9.1 by axis.", "An electron that might trap itself beside it wasn't sought. Only the nearest neighbours are listed, so longer bonds may be left out. HSE06 often makes so wide a gap too narrow, by a few tenths of an eV or, in the widest, by over 2 eV, so levels may lie further from one edge or both than is given, and one just inside the true gap may be missed. The edges' error also passes into the formation energies of charged states, and of those with a shallow or localised carrier.", "The remaining notes are on the crystal's structure and ground state.", "The gap of an oxide of Zn, Cd, In or tetravalent Sn in r²SCAN is often half the real one."], "caution": "Some of these results are doubtful; see the notes after them.", "structure": {"cell": {"a": 6.478, "c": 5.199}, "sites": [["Mg", "1a", 0, 0, 0], ["Zn", "1b", "1/3", "2/3", 0.4987], ["Zn", "3d", 0.5007, 0.4993, 0.998], ["Zn", "3d", 0.8332, 0.1668, 0.5005], ["O", "1a", 0, 0, 0.3792], ["O", "1b", "1/3", "2/3", 0.8799], ["O", "3d", 0.5001, 0.4999, 0.3796], ["O", "3d", 0.8342, 0.1658, 0.8809]], "relaxed_in": "r²SCAN", "starting_structure": "a calculated one from the Materials Project"}, "values": {"host_band_gap_eV": 2.82, "stable_charges": [0], "transition_levels": [], "formation_energy_with_fermi_level_at_valence_band_top_eV": {"0": -0.1}, "formation_energy_with_fermi_level_in_mid_gap_eV": -0.1, "growth_for_these_energies": {"favours_the_defect": "most", "chemical_potentials_from_elements_at_0_K_eV": {"Zn": 0.0, "Mg": -2.67}, "in_equilibrium_with": ["the phases into which the crystal would decompose, in its place", "solid ZnO from the Materials Project"]}}, "ground_state": {"method": "r²SCAN", "program": "our DFT code", "energy_above_hull_meV_per_atom": 12, "magnetic_order": "none"}, "notes_on_the_results": {"notes": ["Aligned by the mean electrostatic potential, HSE06's valence-band top lies 0.92 eV below r²SCAN's, and its conduction-band bottom 0.36 eV above r²SCAN's, whose gap is 1.54 eV with the supercell's settings. Unless it is said below, a deep level stays put while those edges move, so its depth changes by that edge's shift.", "The defect is neutral at every Fermi level, with no level in the gap.", "At a charge of 0, it has 4 O at 1.97 Å, where Mg had 4 O at 1.96 Å.", "These energies put the crystal 12 meV per atom above its competing phases of other formulas, which is within the functional's error, so it is taken as level with them, which narrows the chemical potentials' range or fixes them.", "With the Fermi level at the valence-band top, the formation energy is 1.70 eV at a charge of +2. By these runs that charge is never stable, and in a larger cell the defect may not keep it.", "O₂ is taken as no richer than at 1000 K and 1 bar, and all else is at 0 K. When neutral it costs about nothing, so it mixes freely with the host."]}, "run_times": {"this_property": ["Our DFT code, r²SCAN single point (16 atoms, 60 k-points): 10 s on 4 vCPUs (Intel Xeon 6975P-C).", "Our DFT code, HSE06 single point (16 atoms, 60 k-points): 25 s on 16 vCPUs (AMD EPYC).", "Our DFT code, r²SCAN single point with band energies (16 atoms, 150 k-points, bands at 4 k-points): 10 s on 4 vCPUs (AMD EPYC).", "Our DFT code, r²SCAN DFPT Γ-point phonons, permittivity and Born charges with their ground state (16 atoms, 150 k-points, further k-points of its own for the field's response): 1.8 min on 16 vCPUs (Intel Xeon).", "pydefect, finite-size charge corrections, 13 runs: 2 to 3 s each on 4 vCPUs, summing to 33 s.", "Its runs, timed or not, include those on the perfect crystal, and any on an element, but not those behind its hull of competing phases."]}}